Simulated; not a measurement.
{"material": "amorphous SiO₂/largely crystalline HfO₂ with an oxide layer of 75% Zr and 25% Sc", "family": "dipole layers between amorphous silica and largely crystalline hafnia", "design": {"dopant": "Zr", "codopant": "Sc", "share": 25}, "added_cations_1e14_per_cm2": {"Sc": 1.81, "Zr": 5.44}, "method": "Learned potentials made this structure. NEP89 quenched the two films, and PET-MAD relaxed them, and then, with every mass set to 25 u, melted the middle of the stack at 5000 K, held it at 3200 K for 4.5 ps, cooled it to 1400 K in 9 ps and then to 100 K, and relaxed it. r²SCAN at 500 eV (PAW, Γ point, dipole correction) then relaxed it for up to 12 steps, towards 0.12 eV/Å. Atoms tagged 0 stayed where the potentials put them, and those tagged 2 moved as one body. The undoped stacks' and crystalline oxides' values were calculated beforehand in the DFT code, with the same PAW files. A threshold shift is the vacuum step of a blank, which is the same stack with a layer of HfO₂, less this stack's.", "check_against_measurements": "This method missed its check: for six elements, differences between mean shifts were 0.32 V off, where 0.25 was allowed and predicting no change gives 0.44. That supports a large change's direction, and not its size. The other quantities are unchecked. Measured with Sc alone, in other stacks: −0.05 V for a whole film of its oxide, with fixed charge taken out (Adachi et al., ECS Transactions 11(4), 157, 2007). No measured shift was compared for Zr.", "limits": "There is no silicon channel, gate metal or fixed charge, and the layer was put at the interface by hand. The potentials have no explicit long-range electrostatics. PET-MAD's energies favour large dipoles more than r²SCAN's do, so it probably exaggerates differences between layers. The slab's free faces can set its gap. The melt's height is fixed by an assumed volume for each oxide, which the added thickness mostly repeats.", "note": "This is one small glass. Its step scatters from glass to glass by 0.6 to 1.2 V, depending on the layer, so only the mean of many is a prediction. A state's shares are as the DFT code divides it among the atoms, and another division would give other shares.", "zero_of_the_shifts": "The blank only adds HfO₂ to HfO₂, which should shift nothing, yet its vacuum step lies 0.26 ± 0.05 V from that of the stack with no layer, for an unknown cause. So the zero of these shifts is unsure by about that much, and those from the blank were mostly more negative than the measured ones. This layer's mean shift is negative from the blank and positive from the stack with no layer, so the calculation doesn't show which way it moves a threshold.", "threshold_shift_of_all_cells_V": {"mean": -0.095, "standard_error": 0.066, "cells": 127, "mean_from_the_stack_with_no_layer": 0.167}, "r2SCAN": {"vacuum_step_hafnia_less_silica_eV": -2.206, "slab_gap_eV": 3.653, "highest_filled_state_shares": {"O": 0.95, "Si": 0.04, "Hf": 0.0, "Zr": 0.0, "Sc": 0.0}, "lowest_empty_state_shares": {"O": 0.4, "Si": 0.0, "Hf": 0.59, "Zr": 0.01, "Sc": 0.01}, "threshold_shift_V": 0.916, "largest_force_left_eV_per_angstrom": 0.083, "dopants": {"Sc": {"effective_coordination_number": 3.87, "oxygen_bond_angstrom": 2.023, "share_of_its_oxygens_on_Si": 0.38, "share_of_its_oxygens_on_Hf": 0.5}, "Zr": {"effective_coordination_number": 5.19, "oxygen_bond_angstrom": 2.066, "share_of_its_oxygens_on_Si": 0.24, "share_of_its_oxygens_on_Hf": 0.6}}, "Si_O_Si_bridges": 44, "oxygens_on_one_Si": 9, "O_O_bonds": 0}, "structure_from_the_learned_potentials": {"cell_angstrom": [10.5, 10.5, 29.0], "elements": "O Si O Si O O O Si Si Si Si O O O O O O O Si O O O O O O O O Si Si O O O Si Si Si Si O O O O O Si O Si Si O O Si O O O Si Si Si O O Si O O O O O O O O O O Si Si O O Si O O O Hf Hf O O O O Hf Hf O O Hf O O O Hf Hf O Hf O O O O O O Hf Hf Hf O Hf Hf O O O O O O O O O Hf Hf Hf O O O O Hf Hf O O O Hf O O Hf O Hf Hf O Hf O O O O Hf O O O O Zr O O O O Sc O O Zr O O Zr Zr O O Zr O Sc O Zr O O O", "tags": "00011100100010000111001100100010110000110000111000011111110011111011111012211122112222122111112111222211121111111112222122222211112121212212222211111111111111111111111", "positions_angstrom": [[5.39, 8.342, 5.795], [2.246, 3.444, 5.878], [2.34, 6.485, 7.862], [2.96, 7.536, 11.687], [8.973, 5.235, 10.535], [7.079, 8.095, 12.342], [1.194, 2.421, 5.161], [0.856, 8.887, 6.377], [7.685, 4.289, 10.08], [4.861, 2.137, 6.493], [2.404, 6.354, 6.233], [0.125, 1.775, 7.486], [8.397, 7.728, 16.608], [1.341, 10.381, 5.939], [5.27, 7.155, 8.11], [6.27, 3.005, 6.505], [5.158, 4.375, 8.353], [3.291, 3.87, 9.947], [2.078, 1.401, 11.17], [5.67, 6.153, 13.275], [3.773, 2.955, 5.586], [7.704, 4.504, 8.389], [8.06, 0.298, 10.369], [1.902, 7.828, 12.894], [3.962, 6.274, 5.865], [1.108, 8.76, 7.974], [2.422, 8.012, 10.18], [6.443, 4.4, 7.358], [5.823, 9.786, 6.408], [7.312, 9.922, 5.819], [9.679, 8.818, 10.309], [1.628, 7.661, 5.638], [5.843, 4.776, 12.466], [5.015, 0.426, 10.78], [0.986, 2.712, 8.466], [5.941, 8.342, 8.966], [6.418, 5.698, 6.366], [5.719, 9.681, 8.037], [3.422, 0.467, 11.159], [1.073, 4.752, 11.404], [4.353, 1.982, 8.044], [0.433, 1.247, 5.982], [5.031, 0.62, 5.935], [8.786, 10.09, 6.372], [1.56, 8.303, 14.432], [5.306, 9.363, 10.22], [2.843, 8.635, 15.391], [1.553, 7.498, 8.876], [9.752, 8.802, 6.109], [9.444, 0.815, 5.52], [1.853, 4.984, 5.543], [2.935, 4.354, 11.479], [0.086, 5.115, 10.156], [5.695, 7.79, 13.114], [0.879, 0.699, 11.949], [2.428, 2.776, 12.069], [7.61, 1.349, 11.505], [5.201, 2.021, 10.188], [0.121, 3.906, 9.113], [8.699, 10.322, 7.987], [7.518, 8.22, 9.312], [6.437, 4.992, 10.905], [6.946, 3.893, 13.258], [0.376, 6.537, 9.465], [1.613, 1.797, 9.656], [2.088, 3.343, 7.477], [3.212, 5.965, 11.461], [8.586, 9.598, 9.46], [4.495, 3.104, 9.193], [7.809, 2.788, 10.662], [4.348, 8.159, 12.24], [5.295, 6.881, 6.508], [0.907, 9.261, 18.142], [7.761, 0.525, 23.835], [7.433, 9.275, 22.022], [4.686, 5.684, 19.656], [7.397, 3.886, 18.553], [5.528, 8.491, 14.589], [10.202, 0.53, 23.784], [4.904, 9.281, 21.826], [3.636, 3.825, 19.468], [9.976, 5.733, 19.683], [1.071, 4.025, 22.31], [2.51, 4.024, 23.837], [4.952, 7.529, 23.784], [8.907, 5.775, 23.41], [1.698, 1.68, 14.612], [7.761, 4.025, 23.839], [2.184, 2.275, 22.023], [10.298, 2.46, 19.654], [3.048, 3.018, 14.194], [5.934, 0.41, 20.192], [5.162, 2.144, 16.256], [5.912, 2.406, 18.241], [2.511, 0.524, 23.837], [6.151, 5.63, 18.243], [10.146, 3.21, 13.531], [0.48, 0.558, 20.122], [7.433, 2.276, 22.023], [3.656, 5.774, 23.412], [3.656, 9.273, 23.41], [6.321, 4.026, 22.312], [8.771, 2.269, 18.323], [9.996, 9.272, 19.61], [8.036, 0.891, 16.988], [2.183, 9.275, 22.022], [3.34, 5.92, 18.077], [6.114, 7.56, 20.137], [8.657, 5.482, 17.989], [0.886, 4.147, 20.073], [1.272, 2.246, 18.153], [6.102, 4.001, 20.215], [3.581, 7.498, 20.042], [5.808, 8.666, 17.816], [4.777, 2.143, 19.823], [1.07, 0.525, 22.311], [8.907, 2.275, 23.412], [10.202, 4.03, 23.781], [10.156, 2.282, 21.826], [9.156, 1.237, 15.428], [7.762, 7.525, 23.836], [1.071, 7.525, 22.309], [8.906, 9.275, 23.411], [2.511, 7.523, 23.835], [10.155, 9.284, 21.825], [10.155, 5.784, 21.825], [4.854, 9.171, 19.65], [0.737, 6.988, 15.092], [8.839, 4.046, 20.021], [4.653, 9.317, 16.159], [2.183, 5.774, 22.022], [2.201, 0.405, 18.002], [6.321, 7.525, 22.311], [3.41, 0.658, 19.54], [6.32, 0.524, 22.31], [8.636, 10.032, 18.393], [7.434, 5.774, 22.024], [10.202, 7.53, 23.781], [0.827, 7.494, 20.146], [3.656, 2.274, 23.412], [4.906, 2.281, 21.828], [4.951, 4.029, 23.783], [4.952, 0.526, 23.783], [4.905, 5.784, 21.827], [0.293, 5.154, 13.536], [9.307, 4.904, 15.161], [6.144, 0.726, 11.93], [0.696, 5.982, 17.938], [8.846, 7.514, 19.63], [2.39, 4.11, 17.92], [4.377, 4.04, 12.412], [9.783, 6.568, 12.661], [7.321, 7.354, 18.251], [3.471, 3.392, 16.374], [0.52, 9.544, 14.38], [2.182, 7.506, 18.569], [8.317, 3.053, 14.384], [4.85, 2.204, 14.38], [2.191, 4.781, 13.982], [0.103, 0.906, 13.77], [8.46, 1.417, 12.888], [8.663, 7.442, 11.39], [6.213, 0.325, 16.298], [9.77, 6.383, 16.359], [7.215, 2.919, 16.236], [3.43, 9.067, 18.042], [3.672, 0.658, 16.642]]}, "structure_after_r2SCAN": {"cell_angstrom": [10.5, 10.5, 29.0], "elements": "O Si O Si O O O Si Si Si Si O O O O O O O Si O O O O O O O O Si Si O O O Si Si Si Si O O O O O Si O Si Si O O Si O O O Si Si Si O O Si O O O O O O O O O O Si Si O O Si O O O Hf Hf O O O O Hf Hf O O Hf O O O Hf Hf O Hf O O O O O O Hf Hf Hf O Hf Hf O O O O O O O O O Hf Hf Hf O O O O Hf Hf O O O Hf O O Hf O Hf Hf O Hf O O O O Hf O O O O Zr O O O O Sc O O Zr O O Zr Zr O O Zr O Sc O Zr O O O", "tags": "00011100100010000111001100100010110000110000111000011111110011111011111012211122112222122111112111222211121111111112222122222211112121212212222211111111111111111111111", "positions_angstrom": [[5.39, 8.342, 5.795], [2.246, 3.444, 5.878], [2.34, 6.485, 7.862], [2.995, 7.458, 11.605], [8.975, 5.201, 10.524], [7.095, 7.978, 12.218], [1.194, 2.421, 5.161], [0.856, 8.887, 6.377], [7.704, 4.243, 10.048], [4.861, 2.137, 6.493], [2.404, 6.354, 6.233], [0.125, 1.775, 7.486], [8.332, 7.599, 16.388], [1.341, 10.381, 5.939], [5.27, 7.155, 8.11], [6.27, 3.005, 6.505], [5.158, 4.375, 8.353], [3.276, 3.803, 9.912], [2.08, 1.321, 11.096], [5.696, 6.027, 13.207], [3.773, 2.955, 5.586], [7.704, 4.504, 8.389], [8.009, 0.245, 10.324], [1.9, 7.733, 12.773], [3.962, 6.274, 5.865], [1.108, 8.76, 7.974], [2.466, 7.997, 10.137], [6.443, 4.4, 7.358], [5.823, 9.786, 6.408], [7.312, 9.922, 5.819], [9.702, 8.819, 10.27], [1.628, 7.661, 5.638], [5.838, 4.656, 12.387], [5.044, 0.411, 10.755], [0.986, 2.712, 8.466], [5.941, 8.342, 8.966], [6.418, 5.698, 6.366], [5.719, 9.681, 8.037], [3.446, 0.432, 11.102], [1.09, 4.714, 11.358], [4.353, 1.982, 8.044], [0.433, 1.247, 5.982], [5.031, 0.62, 5.935], [8.786, 10.09, 6.372], [1.54, 8.189, 14.297], [5.33, 9.341, 10.222], [2.832, 8.539, 15.223], [1.553, 7.498, 8.876], [9.752, 8.802, 6.109], [9.444, 0.815, 5.52], [1.853, 4.984, 5.543], [2.931, 4.29, 11.438], [0.085, 5.112, 10.138], [5.733, 7.65, 12.999], [0.903, 0.571, 11.862], [2.384, 2.699, 11.994], [7.609, 1.31, 11.443], [5.252, 2.006, 10.169], [0.121, 3.906, 9.113], [8.699, 10.322, 7.987], [7.53, 8.195, 9.266], [6.43, 4.906, 10.846], [6.926, 3.742, 13.16], [0.368, 6.547, 9.484], [1.607, 1.75, 9.61], [2.088, 3.343, 7.477], [3.233, 5.893, 11.372], [8.586, 9.567, 9.425], [4.516, 3.089, 9.184], [7.868, 2.743, 10.613], [4.381, 8.055, 12.169], [5.295, 6.881, 6.508], [0.863, 9.017, 17.841], [7.718, 0.284, 23.534], [7.39, 9.034, 21.72], [4.645, 5.447, 19.355], [7.376, 3.675, 18.255], [5.585, 8.329, 14.472], [10.159, 0.289, 23.483], [4.862, 9.04, 21.524], [3.616, 3.584, 19.174], [9.936, 5.517, 19.395], [1.028, 3.784, 22.009], [2.467, 3.782, 23.536], [4.909, 7.288, 23.482], [8.864, 5.534, 23.109], [1.646, 1.537, 14.559], [7.718, 3.784, 23.538], [2.141, 2.034, 21.721], [10.282, 2.234, 19.36], [2.984, 2.871, 14.078], [5.901, 0.167, 19.911], [5.17, 1.999, 15.992], [5.967, 2.092, 17.999], [2.468, 0.283, 23.535], [6.092, 5.406, 17.941], [10.2, 3.116, 13.416], [0.475, 0.322, 19.826], [7.39, 2.035, 21.722], [3.613, 5.533, 23.11], [3.614, 9.032, 23.109], [6.278, 3.785, 22.01], [8.767, 2.077, 18.054], [9.98, 9.045, 19.32], [7.985, 0.692, 16.788], [2.14, 9.034, 21.721], [3.298, 5.689, 17.801], [6.073, 7.318, 19.854], [8.603, 5.312, 17.719], [0.862, 3.921, 19.776], [1.249, 2.026, 17.877], [6.065, 3.77, 19.914], [3.545, 7.262, 19.752], [5.796, 8.511, 17.583], [4.749, 1.899, 19.526], [1.027, 0.284, 22.01], [8.864, 2.034, 23.111], [10.159, 3.789, 23.48], [10.113, 2.041, 21.525], [9.149, 1.132, 15.297], [7.719, 7.284, 23.535], [1.028, 7.284, 22.007], [8.864, 9.034, 23.11], [2.468, 7.282, 23.533], [10.112, 9.043, 21.524], [10.112, 5.543, 21.524], [4.799, 8.957, 19.38], [0.77, 6.854, 14.96], [8.813, 3.836, 19.731], [4.662, 9.191, 15.953], [2.14, 5.532, 21.721], [2.164, 0.185, 17.737], [6.278, 7.284, 22.009], [3.359, 0.437, 19.297], [6.277, 0.283, 22.009], [8.615, 9.856, 18.169], [7.391, 5.533, 21.723], [10.159, 7.289, 23.48], [0.805, 7.262, 19.858], [3.613, 2.033, 23.111], [4.863, 2.04, 21.527], [4.908, 3.788, 23.482], [4.909, 0.285, 23.481], [4.862, 5.542, 21.526], [0.326, 5.075, 13.402], [9.264, 4.811, 14.958], [6.156, 0.706, 11.924], [0.654, 5.761, 17.672], [8.816, 7.303, 19.352], [2.328, 3.894, 17.677], [4.368, 3.947, 12.339], [9.822, 6.534, 12.59], [7.262, 7.132, 18.003], [3.487, 3.237, 16.164], [0.471, 9.404, 14.274], [2.157, 7.283, 18.274], [8.358, 2.961, 14.252], [4.743, 1.976, 14.149], [2.218, 4.685, 13.843], [0.083, 0.771, 13.653], [8.507, 1.337, 12.794], [8.713, 7.398, 11.299], [6.202, 0.182, 15.987], [9.723, 6.281, 16.14], [7.184, 2.831, 16.051], [3.394, 8.871, 17.798], [3.695, 0.531, 16.484]]}, "run_times": ["melt and quench of 2 cells with the learned potential PET-MAD, 64 runs (167 atoms): 2,352 to 5,204 s each on 4 vCPUs (AMD EPYC, Intel Xeon).", "r²SCAN relaxation, 128 runs (167 atoms): 99 to 1,208 s each on 16 vCPUs (AMD EPYC, Intel Xeon).", "HSE06 single point, 4 runs (167 atoms): 460 to 646 s each on 16 vCPUs (AMD EPYC)."]}